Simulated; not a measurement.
{"formula": "AgNb3S6", "space_group": "P6_3/mcm", "property": "electric field gradients and quadrupole couplings", "method": {"name": "r²SCAN", "program": "dft", "known_error": "In our tests on 74 crystals, 83 quadrupole couplings of various elements lay typically 10% from the measured ones, and within 25% four times in five, though small ones can be far off."}, "notes": ["The gradients are for atoms at rest. Vzz is the tensor's principal value of largest size. A coupling is the size of eQVzz/h, for the isotope's tabulated quadrupole moment Q (Stone, IAEA, INDC(NDS)-0833, 2021). A site's number counts its element's sites in the structure's order."], "caution": "Some of these results are doubtful; see the notes after them.", "values": {"sites": {"Ag": {"Vzz_1e21_V_per_m2": -1.95, "asymmetry": 0.0}, "Nb1": {"Vzz_1e21_V_per_m2": -2.26, "asymmetry": 0.0, "Vzz_axis": "along c", "isotope": "93Nb", "quadrupole_coupling_size_MHz": 17.5, "highest_NQR_line_MHz": 2.92}, "Nb2": {"Vzz_1e21_V_per_m2": -4.54, "asymmetry": 0.0, "Vzz_axis": "along c", "isotope": "93Nb", "quadrupole_coupling_size_MHz": 35.2, "highest_NQR_line_MHz": 5.86}, "S": {"Vzz_1e21_V_per_m2": -3.3, "asymmetry": 0.84, "isotope": "33S", "quadrupole_coupling_size_MHz": 5.54, "highest_NQR_line_MHz": 3.08}}}, "structure": {"cell": {"a": 5.853, "c": 13.407}, "sites": [["Ag", "2b", 0, 0, 0], ["Nb", "2a", 0, 0, 0.25], ["Nb", "4c", "1/3", "2/3", 0.25], ["S", "12k", 0.3381, 0, 0.1351]], "relaxed_in": "r²SCAN", "starting_structure": "a guess, made by putting other elements into another crystal's structure, and relaxing or resizing it with learned potentials"}, "ground_state": {"method": "r²SCAN", "program": "dft", "energy_above_hull_meV_per_atom": 0, "magnetic_order": "none"}, "notes_on_the_results": {"notes": ["By Löwdin's projections, Nb1's d orbitals hold 4.05 electrons, and dxy + dx²−y² − (dxz + dyz)/2 − dz² is +0.10, with z along the axis of Vzz; Nb2's d orbitals hold 4.07 electrons, and dxy + dx²−y² − (dxz + dyz)/2 − dz² is +0.07, with z along the axis of Vzz. These counts move charge from anions to cations, so they compare only between sites with like neighbours, and to about 0.03 electron. A positive imbalance makes Vzz more positive, but uneven p orbitals, which aren't counted, often outweigh it.", "At Ag and S, a coarser mesh of k-points may change the gradient by up to a quarter, or by 0.04 × 10²¹ V/m² where it is small.", "Where the asymmetry is near 1, Vzz's sign and axis say little."]}, "run_times": {"this_property": ["r²SCAN single point with electric field gradients, 2 runs (20 atoms): 11 s (324 k-points) and 14 s (605 k-points) on 16 vCPUs (AMD EPYC).", "r²SCAN single point (20 atoms, 324 k-points, spin-polarised): 52 s on 16 vCPUs (AMD EPYC).", "Together these used 21 vCPU-minutes."]}}